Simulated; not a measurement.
{"formula": "AgMnAs2O7", "space_group": "C2", "property": "band gap and magnetic moments under pressure", "method": {"name": "r²SCAN+U (U = 1.7 eV on Mn), from cells of slightly less and more volume with the shape and atoms relaxed, at 0 K", "program": "dft", "known_error": "In our tests of r²SCAN on nine mostly stiff crystals without moments, the gap's dE/d ln V was on average 1.0 eV from the measured one and its dE/dP 7 meV per GPa, though a soft crystal's error per GPa can be many times that, and those tests say nothing of a magnet's slopes."}, "notes": ["The remaining notes are on the crystal's structure and ground state.", "In our tests on oxides, the gap in r²SCAN with a U missed measured ones by 0.5 eV on average, and was about as often too wide as too narrow.", "r²SCAN+U can choose the wrong magnetic order, or give one to a crystal that really has none."], "caution": "The crystal's structure or ground state is in some doubt; see the notes after the results.", "values": {"gap_slope_with_pressure_meV_per_GPa": 65.8, "gap_slope_with_log_volume_eV": -6.3, "least_direct_gap_slope_with_log_volume_eV": -5.76, "log_moment_slope_with_log_volume": 0.79, "hydrostatic_bulk_modulus_GPa": 95.7}, "structure": {"cell": {"a": 6.847, "b": 8.619, "c": 4.747, "beta": 98.81}, "sites": [["Ag", "2a", 0, 0, 0], ["Mn", "2a", 0, 0.3879, 0], ["As", "4c", 0.2195, 0.7268, 0.4156], ["O", "2b", 0, 0.8094, 0.5], ["O", "4c", 0.1262, 0.2165, 0.2759], ["O", "4c", 0.1741, 0.5605, 0.2444], ["O", "4c", 0.2203, 0.3755, 0.7938]], "relaxed_in": "r²SCAN+U (U = 1.7 eV on Mn)", "starting_structure": "a calculated one from the Open Quantum Materials Database"}, "ground_state": {"method": "r²SCAN+U", "program": "dft", "energy_above_hull_meV_per_atom": 24, "band_gap_eV": 0.34, "magnetic_order": "antiferromagnetic", "kind_of_order_is_decided_in_this_method": false}, "notes_on_the_results": {"notes": ["With 1% less and more volume (steps of 0.01 in ln V), and the shape and atoms relaxed, in the same magnetic order, the pressure changes by +0.98 and −0.94 GPa, which is a bulk modulus of 95.7 GPa. Each 1% of volume changes a by 0.18%, b by 0.61% and c by 0.25%, and the angles too.", "The r²SCAN+U gap changes by +65 meV when squeezed and by −61 meV when stretched, so dE/d ln V is −6.30 eV and dE/dP is 65.8 meV per GPa.", "The least direct gap changes by +60 meV when squeezed and by −55 meV when stretched, so its dE/d ln V is −5.76 eV and its dE/dP is 60.2 meV per GPa.", "The integral of the spin density's size, which is 0.40 μB per atom, changes by −0.77% when squeezed and by +0.81% when stretched, so d ln m/d ln V is 0.79.", "The remaining notes are on the crystal's structure and ground state.", "The magnetic order is undecided, since the lowest states are too close to rank with confidence.", "The gap depends on the order: in r²SCAN+U and on the same k-points, another state, with a net moment of 4.0 μB per formula unit, has a gap that is 0.20 eV narrower."]}, "run_times": {"this_property": ["r²SCAN+U relaxation in a fixed cell, 7 runs (22 atoms, 144 k-points, spin-polarised): from 42 s (2 steps) to 86 s (7 steps) on 16 vCPUs (AMD EPYC), summing to 7.7 min.", "r²SCAN+U single point with band energies, 3 runs (22 atoms, 144 k-points, bands at 59 k-points, spin-polarised): 44 to 54 s each on 16 vCPUs (AMD EPYC), summing to 2.4 min.", "Together these used 2.7 vCPU-hours."]}}